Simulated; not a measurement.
{"formula": "SrZn2WN4", "space_group": "I-42m", "property": "refractive index and optical absorption", "method": {"name": "r²SCAN by independent particles, moved to HSE06's gap, without excitons, local fields, phonons or spin–orbit coupling", "program": "dft", "known_error": "In our tests on 54 crystals with direct gaps over 1.2 eV, it missed the refractive index measured below the gap by 3% on average, while Abbe numbers were about a quarter too high, and absorption near the edge was often only half the measured."}, "notes": ["The onsets share the error of HSE06's gap. In our tests on 150 semiconductors to which it gave 1 to 4 eV, HSE06 missed the measured gap by 0.3 eV on average, and was up to about 1 eV too narrow in ionic ones.", "Coordinates of k are in the reciprocal axes of the conventional cell.", "The remaining notes are on the crystal's structure and ground state.", "The gap in r²SCAN is typically 20 to 30% too narrow, by our tests."], "values": {"refractive_index_at_long_wavelengths": 2.49, "electronic_permittivity": 6.2, "refractive_index_at_589_nm": 2.62, "refractive_index_at_589_nm_by_polarisation": {"across c": 2.61, "along c": 2.65}, "birefringence_at_long_wavelengths": 0.012, "birefringence_at_589_nm": 0.044, "abbe_number": 14, "onset_of_direct_absorption_at_1_per_μm_eV": 3.22, "onset_above_band_gap_eV": 0.3, "onset_of_direct_absorption_at_10_per_μm_eV": 3.45, "direct_absorption_at_589_nm_per_μm": 0, "efficiency_of_an_ideal_solar_cell_0.5_μm_thick_by_direct_absorption_percent": 2.4}, "structure": {"cell": {"a": 5.345, "c": 7.589}, "sites": [["Sr", "2a", 0, 0, 0], ["Zn", "4d", 0, 0.5, 0.25], ["W", "2b", 0, 0, 0.5], ["N", "8i", 0.1998, 0.1998, 0.3548]], "relaxed_in": "r²SCAN", "starting_structure": "a calculated one from the Alexandria database"}, "ground_state": {"method": "r²SCAN", "program": "dft", "energy_above_hull_meV_per_atom": 65, "magnetic_order": "none"}, "notes_on_the_results": {"notes": ["Every transition is moved up by 0.82 eV, which makes the least direct gap 3.20 eV, as in HSE06. The band gap in HSE06 is 2.92 eV, and without phonons nothing is absorbed between the two.", "The transition across r²SCAN's least direct gap, at the zone-boundary point k = (0, 0, 1), is allowed: its Kane energy 2|p|²/m is 1.14 eV, as a mean over polarisations (1.7 across c and 0.00 along c). That is summed over the 2 transitions within about 0.03 eV of the lowest.", "Up to 10 eV, the mean ε₂, smoothed, has peaks of 5.4 at 5.0 eV, 8.8 at 5.9 eV, 8.2 at 6.4 eV and 7.9 at 7.9 eV.", "Sunlight (AM1.5G) offers 2.3 mA/cm² above the band gap of 2.92 eV, of which a film 500 nm thick on a mirror, with no reflection at its front, absorbs 1.0 by direct transitions. With only the radiative loss of a perfect absorber with that gap, a film's efficiency would be 2.4%."]}, "run_times": {"this_property": ["HSE06 single point with band energies (8 atoms, 75 k-points, bands at 5 k-points): 17 s on 16 vCPUs (AMD EPYC).", "r²SCAN single point with independent-particle optics, 2 runs (8 atoms, 144 k-points): 9 s (1 k-point for the optics, 22 empty bands) and 97 s (35 empty bands) on 4 vCPUs (AMD EPYC).", "Together these used 12 vCPU-minutes."]}}